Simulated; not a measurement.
{"material": "amorphous Sb₄₄Te₅₆", "nominal_atomic_percent": {"Sb": 44.0, "Te": 56.0}, "how_its_cells_were_made": "A learned potential (a NEP) cooled 6 melts of about 100 atoms (starting temperature 1200 K) at 0.7 to 6.3 K/ps, under 0.3 GPa, and another, PET-MAD, annealed them. VASP, in r²SCAN+rVV10 without spin, then relaxed each glass's atoms and volume at 0 K. The melts were cooled under a load, which was chosen to bring six trial glasses near their measured densities. So fast a quench leaves more disorder than a real glass has, and the composition may really crystallise or unmix.", "cell": "Number 4 of 6. One cell's values scatter about the glass's.", "atoms_in_the_cell": {"Sb": 44, "Te": 56}, "structure": {"method": "A learned potential's quench, last relaxed in r²SCAN+rVV10 by our DFT code.", "cubic_cell_side_angstrom": 15.303, "positions_angstrom": {"Sb": [[10.39, 13.94, 7.74], [15.08, 1.07, 1.73], [10.47, 10.09, 6.84], [8.02, 0.33, 7.44], [13.64, 7.03, 10.0], [3.8, 13.49, 4.65], [3.93, 9.51, 2.73], [15.08, 11.65, 6.16], [15.05, 12.46, 13.91], [10.48, 11.61, 12.98], [6.4, 3.87, 0.91], [6.42, 2.6, 5.1], [2.2, 6.01, 10.78], [7.59, 5.93, 2.59], [11.87, 14.63, 0.06], [1.4, 1.42, 7.07], [6.56, 11.66, 7.73], [5.51, 10.12, 13.78], [14.19, 9.75, 1.48], [5.92, 0.2, 1.47], [8.4, 13.68, 13.14], [9.1, 7.02, 8.88], [12.14, 12.49, 3.56], [5.34, 9.84, 9.65], [2.56, 3.45, 14.28], [13.01, 2.08, 3.58], [2.27, 5.11, 6.92], [3.37, 8.81, 6.23], [10.19, 6.48, 12.18], [11.64, 8.26, 0.33], [1.98, 8.04, 14.83], [1.13, 15.01, 14.33], [7.95, 10.5, 1.96], [8.3, 2.98, 10.32], [13.37, 3.81, 7.71], [0.37, 9.09, 9.37], [3.16, 0.72, 10.94], [11.63, 3.97, 1.76], [9.93, 4.93, 5.44], [12.18, 5.87, 3.82], [3.52, 14.01, 13.03], [5.86, 6.38, 12.72], [15.26, 13.63, 10.2], [12.16, 1.17, 11.0]], "Te": [[6.19, 14.19, 8.99], [1.16, 3.5, 1.52], [9.33, 11.64, 9.03], [7.02, 15.07, 4.86], [9.6, 12.11, 5.08], [6.3, 8.28, 1.17], [14.83, 9.12, 13.98], [9.83, 15.01, 10.44], [5.88, 6.01, 4.89], [0.53, 1.13, 11.96], [5.78, 11.88, 11.58], [13.43, 0.64, 8.55], [15.18, 3.71, 5.44], [13.32, 10.01, 4.72], [4.67, 2.55, 2.81], [13.43, 1.61, 14.79], [12.51, 6.67, 7.42], [0.81, 5.47, 13.27], [11.83, 8.78, 11.2], [0.93, 3.87, 9.43], [2.41, 14.36, 8.74], [4.46, 4.42, 11.28], [4.31, 6.94, 8.18], [7.98, 4.24, 12.84], [13.5, 13.95, 5.51], [10.64, 8.14, 2.98], [3.21, 10.75, 0.15], [10.75, 11.31, 0.42], [7.44, 4.8, 8.37], [6.93, 12.5, 0.09], [11.07, 3.75, 10.18], [9.16, 7.26, 14.66], [3.24, 5.78, 4.11], [3.4, 11.23, 7.75], [3.61, 8.47, 12.25], [12.2, 4.63, 12.99], [13.86, 11.26, 8.88], [1.82, 0.29, 4.54], [0.62, 8.18, 6.71], [5.99, 11.07, 3.99], [7.61, 8.28, 10.97], [5.21, 1.06, 14.2], [8.79, 3.21, 3.44], [0.92, 8.1, 2.44], [3.65, 13.97, 1.86], [11.07, 2.62, 6.5], [1.72, 11.89, 11.65], [11.08, 0.06, 2.76], [13.27, 5.7, 0.21], [8.13, 8.46, 6.62], [9.6, 0.64, 14.29], [2.04, 11.34, 3.99], [3.95, 2.75, 7.17], [12.7, 13.4, 12.38], [14.8, 12.58, 1.57], [4.24, 5.5, 0.09]]}}, "density": {"method": "The volume that VASP's r²SCAN+rVV10 gave after the learned potential's quench.", "known_error": "It was about 4% under the measured density in 32 chalcogenide glasses and films.", "g_per_cm3": 5.79}, "thermal_conductivity": {"method": "Calculated by the harmonic theory of Allen and Feldman, in r²SCAN+rVV10 without spin, by our plane-wave PAW DFT code. That relaxed the cell's atoms again at its volume, to 0.003 eV/Å, and found its force constants by perturbation theory, at 300 eV and Γ. They were interpolated to 4×4×4 wavevectors, with the long-ranged forces of the Born charges. A mode's diffusivity sums its couplings to the others by the heat flux, and we gave that sum's delta function a Gaussian's standard deviation of 0.26 meV, which is four spacings of the lower half of the modes. The modes have Bose–Einstein statistics, and the structure is frozen at every temperature. Anharmonicity, the long free paths of sound waves, any electrons' heat and a film's interfaces are left out.", "known_error": "It usually reads low, and it failed its check on changes. For about 35 chalcogenide glasses and films at room temperature, it gave a median of about 0.75 of the measured value, and 0.6 to 1.15 for eight in ten. Most bulk selenides read about 0.7, as did Ge₂Sb₂Te₅, the best-measured film, while one laboratory's films and two Te-rich glasses mostly read high. It followed the changes among bulk Ge–Ga–Se glasses, but among like tellurides it did worse than assuming none. Other temperatures are unchecked, and many such glasses soften or crystallise below 600 K.", "at_300_k_w_per_m_k": 0.157, "along_x_y_and_z_at_300_k_w_per_m_k": [0.15, 0.156, 0.164], "by_temperature_w_per_m_k": {"100 K": 0.146, "150 K": 0.152, "200 K": 0.155, "250 K": 0.156, "300 K": 0.157, "400 K": 0.157, "500 K": 0.158, "600 K": 0.158}}, "dielectric_response": {"method": "Perturbation theory in r²SCAN+rVV10 by our DFT code, on one shifted k-point, with the ions' part from the harmonic modes at Γ. One soft mode can dominate that part in a cell.", "known_error": "These weren't checked against measurements, and defect levels in a quenched cell's gap can inflate them. In 99 chalcogenide cells the electronic constant was a median 6% above that of a method in VASP, and the static one 9%. In this cell, the program warned that the k-points may be too few for this response.", "electronic_dielectric_constant": 19.8, "static_dielectric_constant": 46.7, "mean_born_charges_e": {"Sb": 2.91, "Te": -2.29}}, "notes_on_the_results": {"remarks": ["5 of the 6 melts showed Bragg peaks at first, and ended amorphous only when cooled again, faster."]}, "run_times": ["r²SCAN+rVV10 relaxation, perturbation theory with a field and Allen–Feldman sums in our DFT code (100 atoms): 3,228 s on 16 vCPUs (AMD EPYC)."]}